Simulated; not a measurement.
{"formula": "Sc8MgC5", "space_group": "C2/m", "property": "orbital make-up of the electronic states", "method": {"name": "r²SCAN, with Löwdin's projections of the states", "program": "our DFT code", "known_error": "In our tests on 61 crystals, our DFT code and VASP agreed within 0.05 eV on a centre and 1 point on a share nine times in ten, but another choice of orbitals often changes a share by 10 to 60% of itself, and typically moves a centre by 0.1 eV, or by 0.3 for an early metal's d and 0.7 for a metal's p."}, "notes": ["Our DFT code projects the states on free atoms' orbitals, made orthogonal by Löwdin's method, and our own script averages over energy, so counts and shares are approximate.", "A shell's centre is the mean energy of the middle 80% of its filled states, over all its element's atoms, and its marks are the means around their 10% and 90% points. Its count includes its share of the bonds, so a formally empty shell has one too.", "Energies are from the Fermi level, and states are counted down to −17 eV. A shell may have gaps between its marks, so its centre is a mean and needn't be a level. Weight in a distant band can pull a mark far out, and the centre too.", "Densities of states are of both spins, and are converged to about 5%, except beside narrow peaks and in dips. Those at the Fermi level are averaged over about 0.1 eV, so beside a steep edge they take in its tail.", "The rest of the states lies in shells that aren't named, such as most elements' outer s, or in no orbital, as between the atoms. Most metals' empty p shells aren't projected on, so their neighbours' counts and shares take in part of that weight.", "The d shell of Sc is wide enough to take in part of the neighbours' states, so its weight in the filled states and at the Fermi level can be too high."], "values": {"filled_shells": {"Sc 3d": {"electrons_per_atom": 1.7, "centre_eV": null, "lower_mark_eV": null, "upper_mark_eV": -0.5}, "C 2p": {"electrons_per_atom": 3.5, "centre_eV": -2.2, "lower_mark_eV": -3.5, "upper_mark_eV": -1.2}}, "states_at_the_fermi_level_per_eV_per_atom": 0.39, "mean_states_per_eV_per_atom_in_ranges_from_the_fermi_level": {"−1.5 to 0 eV": 0.5, "−0.3 to 0 eV": 0.36, "0 to 0.3 eV": 0.59, "0 to 1.5 eV": 0.53}, "shares_at_the_fermi_level_percent": {"Sc 3d": 73, "C 2p": 4, "the rest": 23}, "states_at_the_fermi_level_per_eV_per_atom_of_its_element": {"Sc 3d": 0.5, "C 2p": 0.046}}, "structure": {"cell": {"a": 17.101, "b": 3.35, "c": 8.46, "beta": 103.5}, "sites": [["Sc", "4i", 0.0771, 0, 0.6406], ["Sc", "4i", 0.2668, 0, 0.351], ["Sc", "4i", 0.3257, 0, 0.0188], ["Sc", "4i", 0.4096, 0, 0.6611], ["Mg", "2a", 0, 0, 0], ["C", "2d", 0, 0.5, 0.5], ["C", "4i", 0.1614, 0, 0.4689], ["C", "4i", 0.2056, 0, 0.8329]], "relaxed_in": "r²SCAN", "starting_structure": "a calculated one from the Alexandria database"}, "ground_state": {"method": "r²SCAN", "program": "our DFT code", "energy_above_hull_meV_per_atom": 26, "magnetic_order": "none"}, "notes_on_the_results": {"notes": ["Part of Sc 3d lies far down, among the s bands, which pull its lower mark down to −7.1 eV, and can pull its centre too, which comes out at −2.21 eV, so neither is given as a value.", "Within 1.5 eV of the Fermi level the density of states, per eV and atom and averaged over about 0.1 eV, is highest (1.27) at −1.35 eV. It stays above half of that from −2.53 to −1.12 eV, which reaches beyond those 1.5 eV. Within 1.5 eV of the Fermi level it is lowest (0.13) at −0.90 eV."]}, "run_times": {"this_property": ["Our DFT code, r²SCAN single point with density of states (14 atoms, 605 k-points, 3,200-point k-mesh for the density of states): 76 s on 16 vCPUs (AMD EPYC)."]}}